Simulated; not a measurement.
{"formula": "ZnFe2(AsO4)2(OH)2", "space_group": "P2_1/c", "property": "infrared spectrum", "method": {"name": "r²SCAN+U (U = 2.5 eV on Fe), from the harmonic vibrations at Γ and the Born charges, with those charges from Berry phases, and with the electronic permittivity in HSE06", "program": "dft", "known_error": "In our tests of r²SCAN on 200 measured infrared and Raman lines of 41 crystals, half of the frequencies were within 1.6% and nine in ten within 7%, soft ones worst, but no intensity was compared with a measurement; none of those tests was on a magnet."}, "notes": ["In our tests HSE06's electronic permittivity was 5% below the measured one in MnO, and 7 to 25% below PBEsol+U's in four oxides.", "By symmetry, the optical modes are 24Ag + 24Bg, seen in Raman spectra alone; and 26Au + 25Bu, seen in infrared spectra alone.", "Only a few kinds of bond are examined in naming a mode's motion, so it may also stretch others.", "The lines are at their harmonic, transverse frequencies. Stability away from Γ wasn't calculated. Intensities are areas, averaged over directions and for a mole of the formula as it's written. A relative one has the largest as 100, and is null where symmetry forbids the line. Brackets give the direction of the field that is absorbed. Only the main shares of the kinetic energy are given.", "Harmonic stretches of bonds to H lie several per cent above the real ones.", "The remaining notes are on the crystal's structure and ground state.", "In our tests on oxides, the gap in r²SCAN with a U missed measured ones by 0.5 eV on average, and was about as often too wide as too narrow.", "r²SCAN+U can choose the wrong magnetic order, or give one to a crystal that really has none."], "caution": "Some of these results are doubtful; see the notes after them.", "structure": {"cell": {"a": 6.67, "b": 7.648, "c": 9.798, "beta": 131.22}, "sites": [["Zn", "2a", 0, 0, 0], ["Fe", "4e", 0.4664, 0.1351, 0.738], ["H", "4e", 0.3834, 0.1227, 0.0417], ["As", "4e", 0.1064, 0.6244, 0.8652], ["O", "4e", 0.2062, 0.6158, 0.7453], ["O", "4e", 0.2123, 0.0561, 0.4925], ["O", "4e", 0.2293, 0.1346, 0.7893], ["O", "4e", 0.2236, 0.6911, 0.4917], ["O", "4e", 0.3868, 0.1167, 0.1431]], "relaxed_in": "r²SCAN+U (U = 2.5 eV on Fe)", "starting_structure": "a measured one from the Crystallography Open Database"}, "values": {"infrared_active_lines": 51, "strongest_line_cm-1": 3492, "its_intensity_km_per_mol": 1953, "total_intensity_km_per_mol": 13778, "highest_polar_longitudinal_frequency_cm-1": 3513, "lines": [{"frequency_cm-1": 82, "symmetry": "Ag", "relative_intensity": null, "raman_active": true, "kinetic_energy": "As 42%, O 41%, Fe 17%", "motion": "shifts AsO₄ groups"}, {"frequency_cm-1": 83, "symmetry": "Bu (⊥ b)", "relative_intensity": 0, "raman_active": false, "kinetic_energy": "Zn 76%"}, {"frequency_cm-1": 86, "symmetry": "Au (∥ b)", "relative_intensity": 0, "raman_active": false, "kinetic_energy": "O 45%, Fe 23%, Zn 19%"}, {"frequency_cm-1": 105, "symmetry": "Bg", "relative_intensity": null, "raman_active": true, "kinetic_energy": "Fe 43%, O 29%, As 26%"}, {"frequency_cm-1": 108, "symmetry": "Au (∥ b)", "relative_intensity": 0, "raman_active": false, "kinetic_energy": "Zn 46%, Fe 20%, As 18%"}, {"frequency_cm-1": 115, "symmetry": "Ag", "relative_intensity": null, "raman_active": true, "kinetic_energy": "As 45%, Fe 31%, O 24%", "motion": "shifts AsO₄ groups"}, {"frequency_cm-1": 115, "symmetry": "Bu (⊥ b)", "relative_intensity": 1, "raman_active": false, "kinetic_energy": "Zn 63%"}, {"frequency_cm-1": 122, "symmetry": "Au (∥ b)", "relative_intensity": 0, "raman_active": false, "kinetic_energy": "O 34%, Zn 31%, Fe 25%"}, {"frequency_cm-1": 124, "symmetry": "Ag", "relative_intensity": null, "raman_active": true, "kinetic_energy": "O 66%, Fe 31%", "motion": "turns AsO₄ groups"}, {"frequency_cm-1": 133, "symmetry": "Bg", "relative_intensity": null, "raman_active": true, "kinetic_energy": "O 74%, As 25%", "motion": "turns AsO₄ groups"}, {"frequency_cm-1": 140, "symmetry": "Au (∥ b)", "relative_intensity": 0, "raman_active": false, "kinetic_energy": "Zn 80%"}, {"frequency_cm-1": 142, "symmetry": "Bu (⊥ b)", "relative_intensity": 0, "raman_active": false, "kinetic_energy": "O 45%, As 32%, Zn 16%", "motion": "shifts AsO₄ groups"}, {"frequency_cm-1": 144, "symmetry": "Ag", "relative_intensity": null, "raman_active": true, "kinetic_energy": "O 46%, Fe 41%"}, {"frequency_cm-1": 154, "symmetry": "Bg", "relative_intensity": null, "raman_active": true, "kinetic_energy": "O 47%, As 36%, Fe 16%", "motion": "shifts AsO₄ groups"}, {"frequency_cm-1": 154, "symmetry": "Bg", "relative_intensity": null, "raman_active": true, "kinetic_energy": "O 43%, As 35%, Fe 22%"}, {"frequency_cm-1": 159, "symmetry": "Au (∥ b)", "relative_intensity": 0, "raman_active": false, "kinetic_energy": "O 49%, Fe 31%"}, {"frequency_cm-1": 166, "symmetry": "Bu (⊥ b)", "relative_intensity": 0, "raman_active": false, "kinetic_energy": "O 57%, Zn 20%, Fe 19%"}, {"frequency_cm-1": 184, "symmetry": "Ag", "relative_intensity": null, "raman_active": true, "kinetic_energy": "Fe 61%, O 37%"}, {"frequency_cm-1": 185, "symmetry": "Bu (⊥ b)", "relative_intensity": 8, "raman_active": false, "kinetic_energy": "O 77%"}, {"frequency_cm-1": 187, "symmetry": "Au (∥ b)", "relative_intensity": 16, "raman_active": false, "kinetic_energy": "Fe 46%, O 32%, As 16%"}, {"frequency_cm-1": 188, "symmetry": "Bg", "relative_intensity": null, "raman_active": true, "kinetic_energy": "O 66%, Fe 19%"}, {"frequency_cm-1": 192, "symmetry": "Au (∥ b)", "relative_intensity": 0, "raman_active": false, "kinetic_energy": "Zn 42%, O 37%"}, {"frequency_cm-1": 205, "symmetry": "Ag", "relative_intensity": null, "raman_active": true, "kinetic_energy": "O 59%, As 39%", "motion": "shifts AsO₄ groups"}, {"frequency_cm-1": 208, "symmetry": "Ag", "relative_intensity": null, "raman_active": true, "kinetic_energy": "O 54%, Fe 28%, As 18%"}, {"frequency_cm-1": 211, "symmetry": "Au (∥ b)", "relative_intensity": 0, "raman_active": false, "kinetic_energy": "O 64%, As 26%"}, {"frequency_cm-1": 212, "symmetry": "Bu (⊥ b)", "relative_intensity": 3, "raman_active": false, "kinetic_energy": "O 64%, Zn 21%"}, {"frequency_cm-1": 228, "symmetry": "Bg", "relative_intensity": null, "raman_active": true, "kinetic_energy": "O 73%"}, {"frequency_cm-1": 242, "symmetry": "Bg", "relative_intensity": null, "raman_active": true, "kinetic_energy": "Fe 50%, O 48%"}, {"frequency_cm-1": 251, "symmetry": "Au (∥ b)", "relative_intensity": 0, "raman_active": false, "kinetic_energy": "O 71%"}, {"frequency_cm-1": 251, "symmetry": "Bu (⊥ b)", "relative_intensity": 6, "raman_active": false, "kinetic_energy": "O 60%, Fe 18%"}, {"frequency_cm-1": 253, "symmetry": "Au (∥ b)", "relative_intensity": 23, "raman_active": false, "kinetic_energy": "O 54%, Fe 31%"}, {"frequency_cm-1": 256, "symmetry": "Bu (⊥ b)", "relative_intensity": 3, "raman_active": false, "kinetic_energy": "O 68%, Zn 16%"}, {"frequency_cm-1": 257, "symmetry": "Ag", "relative_intensity": null, "raman_active": true, "kinetic_energy": "O 81%, Fe 16%"}, {"frequency_cm-1": 275, "symmetry": "Bu (⊥ b)", "relative_intensity": 23, "raman_active": false, "kinetic_energy": "O 62%, Zn 18%"}, {"frequency_cm-1": 280, "symmetry": "Bg", "relative_intensity": null, "raman_active": true, "kinetic_energy": "O 67%, Fe 24%"}, {"frequency_cm-1": 281, "symmetry": "Ag", "relative_intensity": null, "raman_active": true, "kinetic_energy": "O 85%"}, {"frequency_cm-1": 284, "symmetry": "Au (∥ b)", "relative_intensity": 0, "raman_active": false, "kinetic_energy": "O 87%", "motion": "shifts OH groups"}, {"frequency_cm-1": 297, "symmetry": "Bg", "relative_intensity": null, "raman_active": true, "kinetic_energy": "O 61%, As 25%"}, {"frequency_cm-1": 297, "symmetry": "Ag", "relative_intensity": null, "raman_active": true, "kinetic_energy": "O 91%", "motion": "bends AsO₄ groups"}, {"frequency_cm-1": 301, "symmetry": "Bu (⊥ b)", "relative_intensity": 19, "raman_active": false, "kinetic_energy": "O 81%", "motion": "shifts OH groups"}, {"frequency_cm-1": 316, "symmetry": "Au (∥ b)", "relative_intensity": 0, "raman_active": false, "kinetic_energy": "O 55%, As 18%"}, {"frequency_cm-1": 325, "symmetry": "Bu (⊥ b)", "relative_intensity": 25, "raman_active": false, "kinetic_energy": "Fe 54%, O 33%"}, {"frequency_cm-1": 327, "symmetry": "Bg", "relative_intensity": null, "raman_active": true, "kinetic_energy": "O 84%", "motion": "bends AsO₄ groups"}, {"frequency_cm-1": 341, "symmetry": "Ag", "relative_intensity": null, "raman_active": true, "kinetic_energy": "O 62%, Fe 24%", "motion": "stretches Fe–O"}, {"frequency_cm-1": 347, "symmetry": "Au (∥ b)", "relative_intensity": 0, "raman_active": false, "kinetic_energy": "O 60%, Fe 25%", "motion": "stretches Fe–O"}, {"frequency_cm-1": 350, "symmetry": "Bu (⊥ b)", "relative_intensity": 4, "raman_active": false, "kinetic_energy": "O 36%, Fe 33%, As 28%"}, {"frequency_cm-1": 356, "symmetry": "Bg", "relative_intensity": null, "raman_active": true, "kinetic_energy": "O 69%, Fe 25%"}, {"frequency_cm-1": 357, "symmetry": "Au (∥ b)", "relative_intensity": 0, "raman_active": false, "kinetic_energy": "O 90%", "motion": "shifts OH groups"}, {"frequency_cm-1": 365, "symmetry": "Ag", "relative_intensity": null, "raman_active": true, "kinetic_energy": "O 92%"}, {"frequency_cm-1": 367, "symmetry": "Bg", "relative_intensity": null, "raman_active": true, "kinetic_energy": "O 84%"}, {"frequency_cm-1": 376, "symmetry": "Ag", "relative_intensity": null, "raman_active": true, "kinetic_energy": "O 85%", "motion": "bends AsO₄ groups"}, {"frequency_cm-1": 382, "symmetry": "Bu (⊥ b)", "relative_intensity": 19, "raman_active": false, "kinetic_energy": "O 90%", "motion": "bends AsO₄ groups"}, {"frequency_cm-1": 388, "symmetry": "Bu (⊥ b)", "relative_intensity": 26, "raman_active": false, "kinetic_energy": "O 60%, Fe 28%"}, {"frequency_cm-1": 388, "symmetry": "Bg", "relative_intensity": null, "raman_active": true, "kinetic_energy": "O 80%, Fe 16%", "motion": "stretches Fe–O"}, {"frequency_cm-1": 396, "symmetry": "Au (∥ b)", "relative_intensity": 20, "raman_active": false, "kinetic_energy": "O 82%"}, {"frequency_cm-1": 419, "symmetry": "Bu (⊥ b)", "relative_intensity": 15, "raman_active": false, "kinetic_energy": "O 81%", "motion": "bends AsO₄ groups"}, {"frequency_cm-1": 422, "symmetry": "Au (∥ b)", "relative_intensity": 2, "raman_active": false, "kinetic_energy": "O 87%", "motion": "bends AsO₄ groups"}, {"frequency_cm-1": 424, "symmetry": "Ag", "relative_intensity": null, "raman_active": true, "kinetic_energy": "O 75%", "motion": "stretches Fe–O"}, {"frequency_cm-1": 427, "symmetry": "Bg", "relative_intensity": null, "raman_active": true, "kinetic_energy": "O 73%", "motion": "bends AsO₄ groups"}, {"frequency_cm-1": 431, "symmetry": "Ag", "relative_intensity": null, "raman_active": true, "kinetic_energy": "O 83%", "motion": "stretches Fe–O"}, {"frequency_cm-1": 441, "symmetry": "Au (∥ b)", "relative_intensity": 0, "raman_active": false, "kinetic_energy": "O 61%, Fe 19%, As 19%", "motion": "bends AsO₄ groups"}, {"frequency_cm-1": 447, "symmetry": "Bu (⊥ b)", "relative_intensity": 3, "raman_active": false, "kinetic_energy": "O 83%", "motion": "stretches Fe–O"}, {"frequency_cm-1": 451, "symmetry": "Ag", "relative_intensity": null, "raman_active": true, "kinetic_energy": "O 67%, As 16%", "motion": "stretches Fe–O"}, {"frequency_cm-1": 453, "symmetry": "Bu (⊥ b)", "relative_intensity": 28, "raman_active": false, "kinetic_energy": "O 71%, As 17%", "motion": "bends AsO₄ groups"}, {"frequency_cm-1": 454, "symmetry": "Bg", "relative_intensity": null, "raman_active": true, "kinetic_energy": "O 72%, As 19%", "motion": "bends AsO₄ groups"}, {"frequency_cm-1": 455, "symmetry": "Au (∥ b)", "relative_intensity": 30, "raman_active": false, "kinetic_energy": "O 84%", "motion": "shifts OH groups"}, {"frequency_cm-1": 467, "symmetry": "Bg", "relative_intensity": null, "raman_active": true, "kinetic_energy": "O 84%", "motion": "shifts OH groups"}, {"frequency_cm-1": 482, "symmetry": "Au (∥ b)", "relative_intensity": 0, "raman_active": false, "kinetic_energy": "O 80%", "motion": "bends AsO₄ groups"}, {"frequency_cm-1": 489, "symmetry": "Ag", "relative_intensity": null, "raman_active": true, "kinetic_energy": "O 82%", "motion": "bends AsO₄ groups"}, {"frequency_cm-1": 492, "symmetry": "Bu (⊥ b)", "relative_intensity": 7, "raman_active": false, "kinetic_energy": "O 80%", "motion": "stretches Fe–O"}, {"frequency_cm-1": 518, "symmetry": "Bg", "relative_intensity": null, "raman_active": true, "kinetic_energy": "O 77%", "motion": "bends AsO₄ groups"}, {"frequency_cm-1": 779, "symmetry": "Ag", "relative_intensity": null, "raman_active": true, "kinetic_energy": "O 74%, As 16%", "motion": "stretches As–O antisymmetrically"}, {"frequency_cm-1": 781, "symmetry": "Bu (⊥ b)", "relative_intensity": 85, "raman_active": false, "kinetic_energy": "O 61%, H 29%", "motion": "stretches As–O antisymmetrically"}, {"frequency_cm-1": 791, "symmetry": "Au (∥ b)", "relative_intensity": 26, "raman_active": false, "kinetic_energy": "O 68%, H 20%", "motion": "stretches As–O antisymmetrically"}, {"frequency_cm-1": 793, "symmetry": "Ag", "relative_intensity": null, "raman_active": true, "kinetic_energy": "O 46%, H 45%"}, {"frequency_cm-1": 799, "symmetry": "Bg", "relative_intensity": null, "raman_active": true, "kinetic_energy": "H 50%, O 42%"}, {"frequency_cm-1": 799, "symmetry": "Bu (⊥ b)", "relative_intensity": 90, "raman_active": false, "kinetic_energy": "O 64%, H 23%", "motion": "stretches As–O antisymmetrically"}, {"frequency_cm-1": 811, "symmetry": "Bg", "relative_intensity": null, "raman_active": true, "kinetic_energy": "O 56%, H 34%", "motion": "stretches As–O antisymmetrically"}, {"frequency_cm-1": 811, "symmetry": "Au (∥ b)", "relative_intensity": 6, "raman_active": false, "kinetic_energy": "O 57%, H 33%", "motion": "stretches As–O antisymmetrically"}, {"frequency_cm-1": 814, "symmetry": "Ag", "relative_intensity": null, "raman_active": true, "kinetic_energy": "O 65%, H 25%", "motion": "stretches As–O antisymmetrically"}, {"frequency_cm-1": 814, "symmetry": "Bu (⊥ b)", "relative_intensity": 18, "raman_active": false, "kinetic_energy": "O 53%, H 34%", "motion": "stretches As–O antisymmetrically"}, {"frequency_cm-1": 827, "symmetry": "Au (∥ b)", "relative_intensity": 33, "raman_active": false, "kinetic_energy": "O 59%, H 32%", "motion": "stretches As–O antisymmetrically"}, {"frequency_cm-1": 829, "symmetry": "Bg", "relative_intensity": null, "raman_active": true, "kinetic_energy": "O 83%", "motion": "stretches As–O antisymmetrically"}, {"frequency_cm-1": 847, "symmetry": "Ag", "relative_intensity": null, "raman_active": true, "kinetic_energy": "O 75%", "motion": "stretches As–O antisymmetrically"}, {"frequency_cm-1": 859, "symmetry": "Bg", "relative_intensity": null, "raman_active": true, "kinetic_energy": "O 84%", "motion": "stretches As–O antisymmetrically"}, {"frequency_cm-1": 874, "symmetry": "Au (∥ b)", "relative_intensity": 8, "raman_active": false, "kinetic_energy": "O 93%", "motion": "stretches As–O"}, {"frequency_cm-1": 874, "symmetry": "Bu (⊥ b)", "relative_intensity": 2, "raman_active": false, "kinetic_energy": "O 95%", "motion": "stretches As–O"}, {"frequency_cm-1": 893, "symmetry": "Ag", "relative_intensity": null, "raman_active": true, "kinetic_energy": "O 98%", "motion": "stretches As–O symmetrically"}, {"frequency_cm-1": 901, "symmetry": "Bg", "relative_intensity": null, "raman_active": true, "kinetic_energy": "O 89%", "motion": "stretches As–O"}, {"frequency_cm-1": 908, "symmetry": "Bu (⊥ b)", "relative_intensity": 27, "raman_active": false, "kinetic_energy": "O 82%", "motion": "stretches As–O antisymmetrically"}, {"frequency_cm-1": 914, "symmetry": "Au (∥ b)", "relative_intensity": 9, "raman_active": false, "kinetic_energy": "O 82%", "motion": "stretches As–O antisymmetrically"}, {"frequency_cm-1": 1059, "symmetry": "Bu (⊥ b)", "relative_intensity": 3, "raman_active": false, "kinetic_energy": "H 91%", "motion": "turns OH groups"}, {"frequency_cm-1": 1063, "symmetry": "Au (∥ b)", "relative_intensity": 13, "raman_active": false, "kinetic_energy": "H 92%", "motion": "turns OH groups"}, {"frequency_cm-1": 1068, "symmetry": "Ag", "relative_intensity": null, "raman_active": true, "kinetic_energy": "H 93%", "motion": "turns OH groups"}, {"frequency_cm-1": 1068, "symmetry": "Bg", "relative_intensity": null, "raman_active": true, "kinetic_energy": "H 92%", "motion": "turns OH groups"}, {"frequency_cm-1": 3492, "symmetry": "Bu (⊥ b)", "relative_intensity": 100, "raman_active": false, "kinetic_energy": "H 94%", "motion": "stretches O–H"}, {"frequency_cm-1": 3493, "symmetry": "Ag", "relative_intensity": null, "raman_active": true, "kinetic_energy": "H 94%", "motion": "stretches O–H"}, {"frequency_cm-1": 3495, "symmetry": "Bg", "relative_intensity": null, "raman_active": true, "kinetic_energy": "H 94%", "motion": "stretches O–H"}, {"frequency_cm-1": 3499, "symmetry": "Au (∥ b)", "relative_intensity": 0, "raman_active": false, "kinetic_energy": "H 94%", "motion": "stretches O–H"}]}, "ground_state": {"method": "r²SCAN+U", "program": "dft", "energy_above_hull_meV_per_atom": 0, "magnetic_order": "antiferromagnetic"}, "notes_on_the_results": {"notes": ["The second strongest line, at 799 cm⁻¹, is 90% as strong as the strongest, so a small error could make them change places.", "The Born charges, as means over directions and each element's atoms, are 2.44 for Zn, 3.83 for Fe, 0.57 for H, 4.03 for As and −1.93 for O. A line's dipole needn't follow from the mean Born charges, since their principal values run from 0.33 to 1.01 for H and from −3.36 to −1.06 for O."]}, "run_times": {"this_property": ["r²SCAN+U finite-difference Γ-point phonons with their ground state (68 atoms, 24 k-points, spin-polarised): 32 min on 16 vCPUs (AMD EPYC).", "r²SCAN+U single point with Berry-phase polarisation, 52 runs (68 atoms, 36 k-points, spin-polarised): 51 s to 4.3 min each on 16 vCPUs, summing to 78 min.", "HSE06 single point (68 atoms, 8 k-points, spin-polarised): 94 s on 16 vCPUs (AMD EPYC).", "HSE06 DFPT permittivity and Born charges with their ground state (68 atoms, 8 k-points, further k-points of its own for the field's response, spin-polarised): 19 min on 32 vCPUs (AMD EPYC).", "Together these used 40 vCPU-hours."]}}